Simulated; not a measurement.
{"formula": "InAs", "space_group": "F-43m", "property": "sound speeds, the Debye temperature, and rough estimates of the thermal conductivity", "method": {"name": "Christoffel's equation for sound, starting from the crystal as relaxed in vdW-DF-cx", "program": "VASP 6.6.1", "run_in": "vdW-DF-cx", "by_quantity": ["Debye temperature, longitudinal speed of sound, transverse speed of sound: vdW-DF-cx, from the elastic constants"], "in_general": "The elastic constants, from strained cells in the ground state's own method, give the speeds and the Debye temperature. Cahill's model gives the conductivity of a glass, and Slack's formula a rough one for the crystal, with no scattering calculated and the anharmonicity guessed from Poisson's ratio. In our test on 51 measured crystals, with r²SCAN's elastic constants, Slack's was typically off by a factor of 2.6, either way. The ground state's own program gives the stresses. Our own scripts fit the elastic constants to them, and apply the published formulas."}, "values": {"longitudinal_sound_speed_of_a_polycrystal_in_km/s": 3.99, "shear_sound_speed_of_a_polycrystal_in_km/s": 2.14, "Debye_mean_of_the_sound_speeds_in_km/s": 2.37, "highest_sound_speed_in_any_direction_in_km/s": 4.24, "lowest_sound_speed_in_any_direction_in_km/s": 1.71, "acoustic_impedance_of_a_polycrystal_in_MRayl": 22.1, "Debye_temperature_from_the_elastic_constants_in_K": 231, "least_lattice_thermal_conductivity_at_300_K_by_Cahill's_model_in_W/(m_K)": 0.47, "lattice_thermal_conductivity_at_300_K_by_Slack's_formula_in_W/(m_K)": null}, "structure": {"cell": {"a": 6.1}, "sites": [["In", "4a", 0, 0, 0], ["As", "4c", 0.25, 0.25, 0.25]], "relaxed_in": "vdW-DF-cx", "starting_structure": "a measured one from the Crystallography Open Database"}, "notes_on_the_results": {"notes": ["Sound, from the elastic constants by VASP's vdW-DF-cx: in a polycrystal 3.99 km/s lengthwise and 2.14 in shear, from a bulk modulus of 54.4 GPa, a shear modulus of 25.4 GPa and a density of 5.55 g/cm³. Its acoustic impedance is 22.1 MRayl.", "The three waves' speeds in km/s are 3.70, 2.48 and 2.48 along a. Over all directions they range from 1.71 to 4.24.", "Debye temperature: 231 K, from a mean speed of 2.37 km/s, which is over the single crystal's directions and weights the slowest waves most.", "Cahill's model gives 0.47 W/(m K) at 300 K for the conductivity that its lattice would have as a glass, which is roughly the least that it could have.", "In vdW-DF-cx it is a metal, whose electrons carry and scatter heat, so Slack's estimate is left out."]}, "run_times": {"this_calculation": ["The learned potential PET-OMat, finite-difference Hessian to precondition DFT's relaxation, 2 runs (2 atoms): 8 to 9 s each on 4 vCPUs (AMD EPYC).", "VASP, vdW-DF-cx relaxation in a fixed cell for the elastic constants, 2 runs (2 atoms, 19×19×19 k-mesh, 3 steps): 5.6 min each on 16 vCPUs (AMD EPYC).", "Together these used 3.0 vCPU-hours."]}}